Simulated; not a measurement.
{"material": "amorphous SiO₂/largely crystalline HfO₂ with an oxide layer of 75% Y and 25% P", "family": "dipole layers between amorphous silica and largely crystalline hafnia", "design": {"dopant": "P", "codopant": "Y", "share": 75}, "added_cations_1e14_per_cm2": {"P": 1.81, "Y": 5.44}, "method": "Learned potentials made this structure. NEP89 quenched the two films, and PET-MAD relaxed them, and then, with every mass set to 25 u, melted the middle of the stack at 5000 K, held it at 3200 K for 4.5 ps, cooled it to 1400 K in 9 ps and then to 100 K, and relaxed it. r²SCAN at 500 eV (PAW, Γ point, dipole correction) then relaxed it for up to 12 steps, towards 0.12 eV/Å. Atoms tagged 0 stayed where the potentials put them, and those tagged 2 moved as one body. The undoped stacks' and crystalline oxides' values were calculated beforehand in the DFT code, with the same PAW files. A threshold shift is the vacuum step of a blank, which is the same stack with a layer of HfO₂, less this stack's. In trials with P alone, no chain of bonds joined the silica to the hafnia in 3 of 16 cells. The shift of such a cell is that of two separate faces with the oxide between them, and not of a bonded gate stack.", "check_against_measurements": "This method missed its check: for six elements, differences between mean shifts were 0.32 V off, where 0.25 was allowed and predicting no change gives 0.44. That supports a large change's direction, and not its size. The other quantities are unchecked. No measured shift was compared for P. Measured with Y alone, in other stacks: −0.14 V for 0.1 nm of its oxide, and −0.22 V for 0.7 nm (Zheng et al., IEEE Transactions on Electron Devices, 2022).", "limits": "There is no silicon channel, gate metal or fixed charge, and the layer was put at the interface by hand. The potentials have no explicit long-range electrostatics. PET-MAD's energies favour large dipoles more than r²SCAN's do, so it probably exaggerates differences between layers. The slab's free faces can set its gap. The melt's height is fixed by an assumed volume for each oxide, which the added thickness mostly repeats.", "note": "This is one small glass. Its step scatters from glass to glass by 0.6 to 1.2 V, depending on the layer, so only the mean of many is a prediction. A state's shares are as the DFT code divides it among the atoms, and another division would give other shares.", "zero_of_the_shifts": "The blank only adds HfO₂ to HfO₂, which should shift nothing, yet its vacuum step lies 0.26 ± 0.05 V from that of the stack with no layer, for an unknown cause. So the zero of these shifts is unsure by about that much, and those from the blank were mostly more negative than the measured ones.", "threshold_shift_of_all_cells_V": {"mean": -0.339, "standard_error": 0.076, "cells": 128, "mean_from_the_stack_with_no_layer": -0.074}, "r2SCAN": {"vacuum_step_hafnia_less_silica_eV": -1.559, "slab_gap_eV": 4.181, "highest_filled_state_shares": {"O": 0.94, "Si": 0.02, "Hf": 0.02, "Y": 0.02, "P": 0.0}, "lowest_empty_state_shares": {"O": 0.39, "Si": 0.0, "Hf": 0.61, "Y": 0.0, "P": 0.0}, "threshold_shift_V": 0.058, "largest_force_left_eV_per_angstrom": 0.098, "dopants": {"P": {"effective_coordination_number": 3.97, "oxygen_bond_angstrom": 1.532, "share_of_its_oxygens_on_Si": 0.0, "share_of_its_oxygens_on_Hf": 0.62}, "Y": {"effective_coordination_number": 5.42, "oxygen_bond_angstrom": 2.281, "share_of_its_oxygens_on_Si": 0.56, "share_of_its_oxygens_on_Hf": 0.36}}, "Si_O_Si_bridges": 41, "oxygens_on_one_Si": 14, "O_O_bonds": 0}, "structure_from_the_learned_potentials": {"cell_angstrom": [10.5, 10.5, 30.0], "elements": "O Si O O O O Si O O O Si O O O Si O O Si O Si O Si O O O Si O Si Si O Si Si O O O O Si O O O O O Si O O O O O Si Si Si Si O O O O O O O O Si O O Si Si Si O O Si O Si O O Hf O Hf Hf Hf Hf O Hf O Hf Hf O O Hf O Hf O Hf O Hf O O Hf O O O Hf O Hf O O O O O O O O O O Hf O O O O O O O O O O O Hf Hf Hf O Hf O O Hf O O O O Hf O Hf O Hf O O O O O Y Y O O O O Y O Y O Y O P O P O O Y O O", "tags": "0101000010011010010001010111010000100011110111101101010110111110100100111122112212211212121122221111122122211221212221111222122111121211122221211111111111111111111111", "positions_angstrom": [[2.121, 7.28, 5.436], [4.703, 0.144, 12.962], [10.264, 1.556, 8.171], [3.845, 1.219, 13.771], [2.691, 8.242, 7.925], [8.355, 8.876, 6.991], [4.831, 10.38, 6.32], [0.05, 10.174, 6.21], [5.894, 0.933, 12.138], [6.27, 8.581, 8.558], [0.687, 0.964, 6.947], [1.226, 9.438, 10.619], [1.364, 2.748, 10.239], [10.127, 7.461, 5.807], [0.806, 7.956, 11.225], [0.096, 8.623, 8.223], [5.405, 4.219, 6.586], [5.892, 7.151, 9.562], [1.073, 3.748, 7.776], [0.381, 2.865, 8.93], [3.674, 9.359, 5.741], [9.003, 3.71, 11.063], [3.021, 3.514, 5.913], [7.855, 2.243, 13.466], [0.8, 4.905, 5.452], [5.293, 4.466, 13.765], [6.19, 7.632, 16.046], [3.013, 2.546, 14.244], [0.868, 6.426, 6.02], [5.035, 9.326, 17.613], [1.425, 3.586, 6.201], [3.498, 0.993, 8.542], [4.831, 1.484, 5.846], [4.603, 10.494, 7.912], [9.726, 7.631, 11.308], [6.742, 6.724, 6.829], [9.913, 8.779, 6.761], [4.023, 2.496, 8.144], [3.161, 0.796, 10.078], [4.372, 4.232, 17.263], [2.46, 5.764, 15.691], [7.746, 7.356, 12.95], [6.857, 8.356, 7.073], [4.78, 7.536, 10.628], [0.227, 4.212, 15.733], [9.623, 3.713, 9.581], [7.339, 6.836, 10.285], [1.055, 6.288, 7.638], [8.402, 1.075, 14.568], [8.326, 6.793, 11.578], [1.317, 7.613, 8.528], [0.855, 5.706, 15.698], [0.813, 2.128, 5.798], [1.572, 7.877, 12.643], [2.126, 0.716, 7.69], [2.085, 2.198, 15.496], [1.338, 0.97, 12.087], [6.137, 9.443, 6.076], [5.258, 9.261, 13.585], [1.432, 7.038, 10.042], [2.274, 0.021, 11.171], [10.141, 3.141, 12.144], [9.305, 10.324, 13.981], [5.452, 5.758, 7.199], [6.744, 2.319, 12.261], [3.242, 7.932, 6.408], [4.287, 6.706, 6.592], [3.5, 9.902, 12.05], [4.372, 2.923, 6.601], [5.309, 5.519, 8.806], [1.148, 2.567, 11.86], [8.684, 5.158, 11.773], [9.16, 2.173, 15.525], [2.846, 5.588, 17.673], [2.523, 3.376, 22.543], [4.274, 4.791, 23.029], [6.631, 6.505, 20.254], [9.754, 3.121, 20.4], [4.273, 10.038, 23.042], [6.028, 5.903, 22.748], [7.679, 0.982, 19.115], [9.522, 3.373, 22.547], [0.773, 4.788, 23.029], [3.109, 8.008, 20.474], [6.278, 5.005, 19.006], [2.523, 0.651, 22.746], [9.521, 8.813, 20.44], [4.272, 8.664, 24.514], [2.342, 0.549, 20.096], [7.769, 3.415, 24.501], [9.402, 6.138, 18.16], [8.006, 10.008, 20.592], [9.524, 2.122, 24.131], [2.523, 8.625, 22.559], [4.27, 3.419, 24.5], [0.774, 10.036, 23.042], [2.285, 9.118, 15.508], [0.786, 9.761, 20.867], [0.716, 6.235, 17.314], [3.096, 9.986, 17.032], [6.019, 2.145, 18.721], [7.775, 4.788, 23.032], [0.773, 6.223, 24.56], [9.451, 1.738, 18.783], [4.274, 0.98, 24.559], [6.02, 3.378, 22.545], [6.021, 8.626, 22.559], [7.791, 2.282, 20.657], [7.561, 4.799, 21.012], [0.774, 0.978, 24.561], [0.776, 3.417, 24.5], [4.788, 5.918, 13.392], [2.524, 7.37, 24.138], [4.887, 7.355, 20.481], [7.779, 6.222, 24.562], [9.523, 0.645, 22.751], [6.026, 0.651, 22.748], [0.665, 4.621, 20.988], [4.15, 3.644, 14.567], [9.957, 8.542, 18.408], [2.585, 9.137, 18.885], [9.525, 5.901, 22.744], [9.522, 8.622, 22.557], [4.273, 6.224, 24.558], [6.076, 3.451, 20.38], [7.772, 10.036, 23.044], [6.024, 2.126, 24.129], [1.074, 2.159, 20.483], [2.44, 3.914, 20.398], [4.357, 4.53, 20.937], [8.36, 5.477, 16.65], [2.524, 2.127, 24.128], [3.856, 9.97, 20.932], [2.522, 5.903, 22.744], [2.204, 1.055, 18.102], [8.156, 10.092, 17.685], [3.963, 2.386, 17.885], [7.774, 0.977, 24.564], [9.525, 7.369, 24.138], [0.774, 8.664, 24.514], [6.025, 7.372, 24.14], [6.728, 7.572, 18.417], [7.769, 8.663, 24.515], [4.3, 0.995, 16.62], [2.504, 6.188, 19.612], [5.75, 3.562, 12.486], [0.434, 2.261, 16.922], [3.954, 7.642, 12.561], [7.704, 2.73, 11.01], [6.605, 4.543, 14.767], [9.624, 4.389, 18.88], [8.672, 7.029, 20.034], [0.437, 8.772, 14.511], [2.171, 3.748, 18.34], [7.291, 8.826, 14.491], [10.498, 6.543, 14.645], [6.189, 5.332, 16.766], [3.704, 2.188, 19.964], [5.6, 7.958, 17.432], [7.084, 0.363, 15.105], [9.447, 9.423, 17.198], [4.482, 6.879, 17.564], [0.031, 10.379, 16.73], [8.841, 4.281, 14.631], [2.171, 3.189, 12.942], [9.127, 8.431, 16.069]]}, "structure_after_r2SCAN": {"cell_angstrom": [10.5, 10.5, 30.0], "elements": "O Si O O O O Si O O O Si O O O Si O O Si O Si O Si O O O Si O Si Si O Si Si O O O O Si O O O O O Si O O O O O Si Si Si Si O O O O O O O O Si O O Si Si Si O O Si O Si O O Hf O Hf Hf Hf Hf O Hf O Hf Hf O O Hf O Hf O Hf O Hf O O Hf O O O Hf O Hf O O O O O O O O O O Hf O O O O O O O O O O O Hf Hf Hf O Hf O O Hf O O O O Hf O Hf O Hf O O O O O Y Y O O O O Y O Y O Y O P O P O O Y O O", "tags": "0101000010011010010001010111010000100011110111101101010110111110100100111122112212211212121122221111122122211221212221111222122111121211122221211111111111111111111111", "positions_angstrom": [[2.121, 7.28, 5.436], [4.587, 0.037, 12.864], [10.264, 1.556, 8.171], [3.769, 1.146, 13.684], [2.691, 8.242, 7.925], [8.355, 8.876, 6.991], [4.831, 10.38, 6.32], [0.05, 10.174, 6.21], [5.776, 0.761, 11.979], [6.27, 8.581, 8.558], [0.687, 0.964, 6.947], [1.086, 9.402, 10.601], [1.338, 2.77, 10.261], [10.127, 7.461, 5.807], [0.718, 7.897, 11.179], [0.096, 8.623, 8.223], [5.405, 4.219, 6.586], [5.855, 7.144, 9.535], [1.073, 3.748, 7.776], [0.381, 2.865, 8.93], [3.674, 9.359, 5.741], [8.917, 3.61, 10.996], [3.021, 3.514, 5.913], [7.726, 2.025, 13.308], [0.8, 4.905, 5.452], [5.261, 4.343, 13.502], [5.971, 7.328, 15.794], [3.01, 2.489, 14.233], [0.868, 6.426, 6.02], [4.93, 8.969, 17.501], [1.425, 3.586, 6.201], [3.498, 0.993, 8.542], [4.831, 1.484, 5.846], [4.603, 10.494, 7.912], [9.666, 7.482, 11.215], [6.742, 6.724, 6.829], [9.913, 8.779, 6.761], [4.023, 2.496, 8.144], [3.088, 0.769, 10.063], [4.163, 3.975, 17.149], [2.314, 5.575, 15.524], [7.708, 7.254, 12.898], [6.857, 8.356, 7.073], [4.728, 7.56, 10.568], [0.136, 3.976, 15.57], [9.599, 3.696, 9.548], [7.289, 6.782, 10.238], [1.055, 6.288, 7.638], [8.3, 0.889, 14.421], [8.258, 6.685, 11.526], [1.317, 7.613, 8.528], [0.713, 5.484, 15.53], [0.813, 2.128, 5.798], [1.458, 7.789, 12.6], [2.126, 0.716, 7.69], [2.248, 2.211, 15.624], [1.236, 0.931, 12.04], [6.137, 9.443, 6.076], [5.124, 9.155, 13.503], [1.455, 7.024, 10.031], [2.16, -0.023, 11.12], [10.043, 3.074, 12.118], [9.155, 10.104, 13.839], [5.452, 5.758, 7.199], [6.652, 2.134, 12.086], [3.242, 7.932, 6.408], [4.287, 6.706, 6.592], [3.354, 9.812, 11.998], [4.372, 2.923, 6.601], [5.309, 5.519, 8.806], [1.071, 2.53, 11.864], [8.547, 5.034, 11.724], [9.115, 1.987, 15.306], [2.655, 5.328, 17.507], [2.3, 3.144, 22.376], [4.05, 4.558, 22.862], [6.451, 6.22, 20.04], [9.509, 2.96, 20.209], [4.05, 9.805, 22.876], [5.804, 5.67, 22.582], [7.463, 0.792, 18.93], [9.299, 3.14, 22.38], [0.55, 4.555, 22.862], [2.946, 7.752, 20.318], [6.083, 4.7, 18.811], [2.3, 0.418, 22.58], [9.291, 8.604, 20.295], [4.049, 8.431, 24.348], [2.118, 0.324, 19.928], [7.546, 3.183, 24.335], [9.162, 5.998, 17.927], [7.807, 9.817, 20.44], [9.301, 1.889, 23.964], [2.299, 8.392, 22.392], [4.046, 3.186, 24.333], [0.551, 9.804, 22.876], [2.102, 8.88, 15.39], [0.557, 9.572, 20.704], [0.512, 6.031, 17.122], [2.979, 9.644, 16.923], [5.804, 1.892, 18.538], [7.552, 4.556, 22.866], [0.55, 5.99, 24.393], [9.207, 1.628, 18.545], [4.051, 0.747, 24.393], [5.797, 3.146, 22.378], [5.798, 8.393, 22.393], [7.573, 2.059, 20.476], [7.337, 4.548, 20.848], [0.551, 0.746, 24.394], [0.553, 3.184, 24.333], [4.7, 5.755, 13.08], [2.3, 7.137, 23.972], [4.745, 7.167, 20.231], [7.556, 5.99, 24.396], [9.3, 0.413, 22.585], [5.802, 0.418, 22.582], [0.457, 4.406, 20.826], [4.19, 3.567, 14.452], [9.835, 8.308, 18.275], [2.399, 8.837, 18.744], [9.301, 5.668, 22.578], [9.298, 8.389, 22.391], [4.05, 5.991, 24.392], [5.818, 3.183, 20.18], [7.549, 9.803, 22.878], [5.8, 1.894, 23.963], [0.833, 1.944, 20.267], [2.219, 3.684, 20.214], [4.142, 4.293, 20.768], [8.195, 5.185, 16.446], [2.301, 1.894, 23.962], [3.632, 9.746, 20.77], [2.299, 5.67, 22.577], [1.988, 0.731, 17.906], [7.991, 9.807, 17.615], [3.644, 2.113, 17.599], [7.55, 0.744, 24.398], [9.302, 7.136, 23.972], [0.55, 8.431, 24.348], [5.802, 7.139, 23.973], [6.633, 7.146, 18.115], [7.545, 8.43, 24.349], [4.186, 0.626, 16.517], [2.344, 5.922, 19.446], [5.633, 3.366, 12.259], [0.262, 2.068, 16.804], [3.825, 7.535, 12.462], [7.66, 2.583, 10.877], [6.576, 4.448, 14.471], [9.387, 4.306, 18.76], [8.433, 6.84, 19.875], [0.24, 8.543, 14.414], [1.886, 3.518, 18.156], [7.121, 8.671, 14.41], [10.325, 6.275, 14.461], [6.012, 4.977, 16.543], [3.466, 1.966, 19.727], [5.459, 7.608, 17.215], [7.005, 0.215, 15.055], [9.275, 9.175, 17.085], [4.322, 6.568, 17.366], [-0.196, 10.153, 16.561], [8.788, 4.151, 14.414], [2.05, 3.11, 13.013], [8.938, 8.153, 15.982]]}, "run_times": ["melt and quench of 2 cells with the learned potential PET-MAD, 64 runs (166 atoms): 2,109 to 5,119 s each on 4 vCPUs (AMD EPYC, Intel Xeon).", "r²SCAN relaxation, 128 runs (166 atoms): 110 to 1,414 s each on 16 vCPUs (AMD EPYC, Intel Xeon).", "HSE06 single point, 4 runs (166 atoms): 738 to 1,141 s each on 16 vCPUs (Intel Xeon)."]}